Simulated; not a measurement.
{"formula": "NaLi2MnH6", "space_group": "R3", "property": "orbital make-up of the electronic states", "method": {"name": "r²SCAN, with Löwdin's projections of the states", "program": "our DFT code", "known_error": "In our tests on 61 crystals, our DFT code and VASP agreed within 0.05 eV on a centre and 1 point on a share nine times in ten, but another choice of orbitals often changes a share by 10 to 60% of itself, and typically moves a centre by 0.1 eV, or by 0.3 for an early metal's d and 0.7 for a metal's p."}, "notes": ["Our DFT code projects the states on free atoms' orbitals, made orthogonal by Löwdin's method, and our own script averages over energy, so counts and shares are approximate.", "A shell's centre is the mean energy of the middle 80% of its filled states, over all its element's atoms, and its marks are the means around their 10% and 90% points. Its count includes its share of the bonds, so a formally empty shell has one too.", "Energies are from the valence-band top, and states are counted down to −12 eV. A shell may have gaps between its marks, so its centre is a mean and needn't be a level. Weight in a distant band can pull a mark far out, and the centre too.", "The shares of the highest filled and the lowest empty state are means over any states that are degenerate with them. Those within 0.3 eV can differ, since a flatter band nearby can outweigh that state.", "The rest of the states lies in shells that aren't named, such as most elements' outer s, or in no orbital, as between the atoms. Most metals' empty p shells aren't projected on, so their neighbours' counts and shares take in part of that weight.", "The remaining notes are on the crystal's structure and ground state.", "r²SCAN can choose the wrong magnetic order, or give one to a crystal that really has none."], "caution": "The crystal's structure or ground state is in some doubt; see the notes after the results.", "structure": {"cell": {"a": 4.88, "c": 13.113}, "sites": [["Na", "3a", 0, 0, 0], ["Li", "3a", 0, 0, 0.2244], ["Li", "3a", 0, 0, 0.7559], ["Mn", "3a", 0, 0, 0.5462], ["H", "9b", 0.0421, 0.3724, 0.1477], ["H", "9b", 0.1195, 0.7313, 0.2932]], "relaxed_in": "r²SCAN", "starting_structure": "a calculated one from the Alexandria database"}, "values": {"filled_shells": {"Mn 3d": {"electrons_per_atom": 5.8, "centre_eV": -2.69, "lower_mark_eV": -4.6, "upper_mark_eV": -0.3}, "H 1s": {"electrons_per_atom": 1.4, "centre_eV": -4.35, "lower_mark_eV": -6.7, "upper_mark_eV": -3.0}}, "shares_within_0.3_eV_of_the_valence_band_top_percent": {"Mn 3d": 90, "H 1s": 2, "the rest": 7}, "shares_within_0.3_eV_of_the_conduction_band_bottom_percent": {"Mn 3d": 82, "H 1s": 4, "the rest": 14}, "shares_of_the_highest_filled_state_percent": {"Mn 3d": 94, "H 1s": 2, "the rest": 4}, "shares_of_the_lowest_empty_state_percent": {"Mn 3d": 78, "H 1s": 2, "the rest": 19}, "other_spins_edge_below_the_valence_band_top_eV": 1.29, "other_spins_edge_above_the_conduction_band_bottom_eV": 0.42, "top_and_bottom_have_opposite_spins": false}, "ground_state": {"method": "r²SCAN", "program": "our DFT code", "energy_above_hull_meV_per_atom": 44, "magnetic_order": "ferromagnetic", "kind_of_order_is_decided_in_this_method": false}, "notes_on_the_results": {"notes": ["The remaining notes are on the crystal's structure and ground state.", "A distortion to a lower symmetry strains the crystal by up to 1.6% and shifts atoms by up to 0.07 Å, which is averaged out in the structure that is given.", "Without a U, the gap in r²SCAN of a compound with moments on an open d shell can be several times too narrow."]}, "run_times": {"this_property": ["Our DFT code, r²SCAN single point with density of states (20 atoms, 196 k-points, 1,183-point k-mesh for the density of states, spin-polarised): 83 s on 16 vCPUs (AMD EPYC)."]}}